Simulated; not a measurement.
{"formula": "Cu2HgO4", "space_group": "I4_1/a", "property": "refractive index and optical absorption", "method": {"name": "r²SCAN by independent particles, moved to HSE06's gap, without excitons, local fields, phonons or spin–orbit coupling", "program": "dft"}, "notes": ["The onsets share the error of HSE06's gap. In our one test on a compound with trivalent Cu, Ag or Au, the mixed-valent AgO, HSE06's gap was a few tenths of an eV narrower than the measured one, though it often overstates other metals' gaps between d levels."], "caution": "Some of these results are doubtful; see the notes after them.", "values": {"refractive_index_at_long_wavelengths": 2.95, "electronic_permittivity": 8.69, "refractive_index_at_589_nm": 3.4, "refractive_index_at_589_nm_by_polarisation": {"across c": 3.08, "along c": 3.97}, "birefringence_at_long_wavelengths": 0.607, "birefringence_at_589_nm": 0.886, "abbe_number": null, "onset_of_direct_absorption_at_1_per_μm_eV": 1.81, "onset_above_band_gap_eV": 0.2, "onset_of_direct_absorption_at_10_per_μm_eV": 2.42, "direct_absorption_at_589_nm_per_μm": 9.2, "efficiency_of_an_ideal_solar_cell_0.5_μm_thick_by_direct_absorption_percent": 25.6}, "structure": {"origin_choice": 2, "cell": {"a": 5.762, "c": 9.348}, "sites": [["Cu", "8c", 0, 0, 0], ["Hg", "4b", 0, 0.25, 0.625], ["O", "16f", 0.1367, 0.0211, 0.824]], "relaxed_in": "r²SCAN", "starting_structure": "a calculated one, made by putting other elements into a structure from the Materials Project or the Crystallography Open Database and relaxing it with the learned potential PET-OMat"}, "ground_state": {"method": "r²SCAN", "program": "dft", "energy_above_hull_meV_per_atom": 0, "magnetic_order": "none"}, "notes_on_the_results": {"notes": ["The shift to HSE06's gap, of 1.09 eV, is probably set by d or f levels. It would then be false for the other transitions, and this spectrum far from the real one.", "Every transition is moved up by 1.09 eV, which makes the least direct gap 1.61 eV, as in HSE06. That is also its band gap.", "The transition across r²SCAN's least direct gap, at Γ, is forbidden or nearly so: its Kane energy 2|p|²/m is under 0.01 eV. The first transition at that point whose mean Kane energy is 1 eV or more lies 2.70 eV higher.", "Some polarisation reaches 1 per μm at 1.73 eV, and at 1.82 eV all of them do, a spread of 0.10 eV. By axis, it is first reached at 1.73 eV across c and 1.82 eV along c.", "Up to 9 eV, the mean ε₂, smoothed, has peaks of 17 at 3.7 eV, 5.7 at 6.0 eV and 3.4 at 8.8 eV.", "Light of 589 nm lies above the direct gap, so the index there is the real part of a complex one, which we haven't tested and which can change fast with the wavelength. The mean index rises by 0.0669 from 656 to 486 nm, for an Abbe number of 35.9, which doesn't count, since the crystal absorbs at or near those wavelengths.", "Sunlight (AM1.5G) offers 25.3 mA/cm² above the band gap of 1.61 eV, of which a film 500 nm thick on a mirror, with no reflection at its front, absorbs 21.3. With only the radiative loss of a perfect absorber with that gap, a film's efficiency would be 25.6%. That is as uncertain as the absorption near the edge.", "The shift exceeds the gap that it corrects, so the strength of the absorption near the edge is uncertain. If p, d or f levels of Hg form a band edge, spin–orbit coupling mixes them, which can brighten a weak or forbidden transition, though not one that parity forbids, and can shrink the spread between polarisations.", "If this gap lies between the filled and the empty d levels of Cu, HSE06 may overstate it, since in pyrite it sets such levels over 1 eV farther apart than GW does (Zhang and Jiang, 2021, Front. Chem. 9, 747972). The onsets would then be too high, and the index too low.", "In hindsight, the test on AgO probably shows no error of HSE06's.", "The remaining notes are on the crystal's structure and ground state.", "Learned potentials relaxed some other structures of this formula and put them higher, and DFT didn't calculate them, so one may still be lower.", "In r²SCAN, a gap as narrow as this crystal's is often half the real one, or less."], "on_the_method": {"known_error": "In our test on pyrite, in which so large a shift was set by d levels, this method put the edge of absorption over 1 eV too high."}}, "run_times": {"this_property": ["HSE06 single point with band energies (14 atoms, 5×5×5 k-mesh, bands at 1 k-point): 26 s on 16 vCPUs (AMD EPYC).", "r²SCAN single point with independent-particle optics, 2 runs (14 atoms, 6×6×6 k-mesh): 18 s (1 k-point for the optics, 18 empty bands) and 5.1 min (37 empty bands) on 4 vCPUs (AMD EPYC).", "Together these used 28 vCPU-minutes."]}}